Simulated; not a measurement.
{"formula": "Sc2RuZn", "space_group": "Fm-3m", "property": "optical response and colour of a metal", "method": {"name": "r²SCAN", "program": "dft", "known_error": "In our tests on 21 metals, its reflectance near 633 nm missed the measured one by 4 percentage points in the median, but by 19 to 28 in copper, TiN and AuAl₂, and in an earlier test by 38 in VN."}, "notes": ["The spectrum is that of independent particles, without local fields or spin–orbit coupling. The free electrons' damping isn't calculated, but taken as 0.1 eV. The transitions between bands are smeared by 0.1 eV, and their lifetimes, which would smooth peaks and dips, are left out.", "A reflectance is a flat surface's at normal incidence, and the colour is that of its mirror reflection in daylight. They and ε are means over polarisations. The film is free-standing and has that mean ε, and the sunlight is AM1.5G. The sphere is far smaller than the wavelength, and a value for a range is a mean over photon energy. The dip is the lowest clear local minimum from 390 to 750 nm, and its place is only rough.", "The lowest plasmon is taken as the first energy at which ε₁ rises through zero with an ε₂ under 2, or under 5 if that zero is sharp. The strongest peak of energy loss can lie far higher. Over 8 eV ε₁ often grazes zero, so the plasmon can be many eV wide, and another zero could have counted. Its energy hasn't been tested against measurement."], "values": {"unscreened_plasma_energy_of_free_electrons_eV": 4.68, "lowest_plasmon_eV": 13.65, "interband_onset_eV": null, "reflectance_percent": {"450 nm": 47, "550 nm": 49, "633 nm": 42, "650 nm": 40}, "permittivity_at_633_nm": {"ε1": 6.1, "ε2": 13}, "dip_in_reflectance": {"wavelength_nm": 400, "reflectance_percent": 40}, "interband_ε2": {"0.5 eV": 47, "0.75 eV": 48, "1 eV": 23, "1.25 eV": 18, "1.5 eV": 15, "2 eV": 14, "3 eV": 11, "5 eV": 7.6}, "colour_CIELAB": {"L*": 75, "a*": -7, "b*": 1, "C*": 7}, "sunlight_absorbed_by_an_opaque_piece_percent": 44, "daylight_through_a_10_nm_film_percent": 26, "absorption_of_a_small_sphere_in_water_um2_per_um3": {"400 to 700 nm": 16, "700 to 1350 nm": 8.2}, "mean_interband_ε2_from_800_to_2500_nm": 29}, "structure": {"cell": {"a": 6.504}, "sites": [["Sc", "8c", 0.25, 0.25, 0.25], ["Ru", "4a", 0, 0, 0], ["Zn", "4b", 0.5, 0.5, 0.5]], "relaxed_in": "r²SCAN", "starting_structure": "a calculated one from the Open Quantum Materials Database"}, "ground_state": {"method": "r²SCAN", "program": "dft", "energy_above_hull_meV_per_atom": 45, "magnetic_order": "none"}, "notes_on_the_results": {"notes": ["The mean ε₁ first rises through zero at 1.72 eV, but with an ε₂ of 11 that is too damped to count as a plasmon. The lowest zero that is sharp, or has little loss, is the plasmon at 13.65 eV.", "Up to 8 eV, the mean ε₂ of the transitions between bands has local peaks of 19 at 2.3 eV, 17 at 3.4 eV, 14 at 4.7 eV and 4.8 at 7.2 eV. It is already over 1 at 0.3 eV, the lowest energy that is looked at, so no onset is given. A clear window, in which it stays under 1 just above the plasmon, is looked for only where the plasmon lies under 5 eV.", "Between 0.5 and 5 eV, a small sphere of it in water absorbs with its most prominent peak at 4.37 eV, where its cross-section for each volume is 44 μm² per μm³ and ε is −1.9 + 10i. By 5 eV that cross-section has risen further, to 67. The sphere's plasmon needs ε₁ near −3.5 and a small ε₂.", "The remaining notes are on the crystal's structure and ground state.", "The crystal lies 45 meV per atom above another structure of this formula, one built by analogy with a form of Sc₂MgRu, in space group P4/mmm."]}, "run_times": {"this_property": ["r²SCAN single point with independent-particle optics (4 atoms, 1,024 k-points, 63 bands, k·p interpolation between the k-points): 22 s on 4 vCPUs (Intel Xeon)."]}}